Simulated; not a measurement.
{"property": "how strain changes a point defect's energies", "host": "fcc Al", "formula": "Al", "defect": "Mn on a site of Al", "symbol": "Mn_Al", "method": "Plane-wave PAW DFT in our DFT code, in a supercell of 108 sites with 8×8×8 k-points, Methfessel–Paxton smearing of 0.2 eV and the defect's own symmetry, at 0 K and without vibrations, dispersion or spin–orbit coupling. It started on that site and was rattled and relaxed, and no other site was searched. PBEsol relaxed the atoms to 0.005 eV/Å without strain, and to 0.01 at each strain of the series. r²SCAN and RPBE each moved the atoms again, without strain. Each method has its own lattice and elastic constants, and its cutoff's middle is 390 eV in PBEsol, 570 eV in r²SCAN and 390 eV in RPBE. Each relaxed cell was searched for lower electronic states of that symmetry. A strained one starts from the unstrained structure and magnetic order, so another form may come lower under strain. Dipoles come from the stress less the perfect supercell's, averaged over the defect's own symmetry.", "known_error": "On about 4×4×4 k-points the main method (PBEsol, or RPBE in Fe, Co and Ni) missed 63 measured volumes of solutes and vacancies in elemental metals by just over 25% of their mean size on average, with every clear sign right, which narrowly fails a mark that was set beforehand. It was worst in iron and for both vacancies that were checked, whose contractions came out about twice the measured ones. No compound was checked. The series' departures from straight lines depend on the k-mesh, and are unsure.", "definitions": "Strain and stress are positive in tension. The conventional cell's a lies along x and its b in the plane of x and y, and tensors are listed as xx, yy, zz, yz, xz and xy. The elastic dipole is minus the formation energy's slope in the strain, with the atoms' chemical potentials fixed. The relaxation volume is that energy's slope in the pressure, where 1 Å³ is 6.24 meV/GPa. It's the crystal's change of volume at a fixed number of sites. An atom's listed neighbours are only its nearest, and may leave out bonds that are over about a tenth longer. Under biaxial strain the crystal is a film on the named plane with a free face, and under uniaxial stress a bar along the named direction with free sides, both by linear elasticity.", "notes": ["At a biaxial strain of -2% in PBEsol, the defect may have changed its form, as its spin moved."], "host_crystal": {"space_group": "Fm-3m", "a_b_c_Å": {"PBEsol": [4.015, 4.015, 4.015], "r²SCAN": [3.994, 3.994, 3.994], "RPBE": [4.065, 4.065, 4.065]}, "volume_per_atom_Å3": {"PBEsol": 16.18, "r²SCAN": 15.93, "RPBE": 16.8}, "bulk_modulus_GPa": {"PBEsol": 82, "r²SCAN": 92, "RPBE": 76}, "elastic_constants_in_PBEsol_GPa": {"C11": 118, "C12": 64, "C44": 36}}, "structure_in_PBEsol": {"point_group_within_0.04_Å": "m-3m", "in_words": "One Mn has 12 Al at 2.75 Å, and lies on a site of Al, which in the perfect crystal has 12 neighbours at a mean 2.84 Å. The largest moments, in μB, are 1.86 on Mn.", "nearest_atoms_Å": ["Mn 0.00 0.00 0.00", "Al 1.94 1.94 0.00", "Al 1.94 0.00 1.94", "Al 1.94 0.00 -1.94", "Al -1.94 1.94 0.00", "Al -1.94 -1.94 0.00", "Al 0.00 -1.94 -1.94", "Al -1.94 0.00 1.94", "Al 0.00 1.94 1.94", "Al 0.00 -1.94 1.94", "Al 1.94 -1.94 0.00", "Al -1.94 0.00 -1.94", "Al 0.00 1.94 -1.94"]}, "change_in_the_cell's_moment_μB": {"PBEsol": 1.8, "r²SCAN": 3.2, "RPBE": 2.5}, "guest's_moment_μB": {"PBEsol": 1.9, "r²SCAN": 3.2, "RPBE": 2.6}, "Bader_charges_and_volumes_in_PBEsol": "Mn -0.70 e and 16.9 Å³", "elastic_dipole_eV": {"PBEsol": [-5.3, -5.3, -5.3, 0.0, 0.0, 0.0], "r²SCAN": [-2.3, -2.3, -2.3, 0.0, 0.0, 0.0], "RPBE": [-3.8, -3.8, -3.8, 0.0, 0.0, 0.0]}, "relaxation_volume_Å3": {"PBEsol": -10.3, "r²SCAN": -4.1, "RPBE": -8.0}, "slopes_of_the_formation_energy": {"meV_per_%_of_biaxial_strain": {"(1 1 1)": {"PBEsol": 59, "r²SCAN": 28, "RPBE": 41}}, "meV_per_%_of_strain_under_uniaxial_stress": {"[1 0 0]": {"PBEsol": 16, "r²SCAN": 8, "RPBE": 11}}}, "agreement_of_the_methods": "Each of the defect's volumes and slopes has 3 methods. Of the 3 that aren't close to zero, they agree on every sign, and their range is a median 53% of the largest size. A repeat with PBEsol in VASP ended in a non-magnetic state, so it gave no value of the relaxation volume of the defect.", "series_in_PBEsol": {"hydrostatic_pressure": {"volume_change_%": [-1.5, 0.0, 1.5], "pressure_GPa": [1.28, 0.0, -1.19], "defect": {"change_in_formation_energy_meV": [-81, 0, 78], "mean_distance_from_Mn_to_its_12_nearest_Al_Å": [2.733, 2.747, 2.761]}}, "biaxial_strain_on_(1 1 1)": {"strain_%": [-2.0, -1.0, 0.0, 1.0, 2.0], "stress_GPa": [-3.16, -1.48, 0.0, 1.28, 2.36], "volume_change_per_unit_strain": 1.12, "defect": {"change_in_formation_energy_meV": [-120, -59, 0, 62, 117], "mean_distance_from_Mn_to_its_12_nearest_Al_Å": [2.724, 2.736, 2.747, 2.757, 2.766]}}, "uniaxial_stress_along_[1 0 0]": {"strain_%": [-1.0, 0.0, 1.0], "stress_GPa": [-0.74, 0.0, 0.73], "volume_change_per_unit_strain": 0.3, "defect": {"change_in_formation_energy_meV": [-13, 0, 19], "mean_distance_from_Mn_to_its_12_nearest_Al_Å": [2.744, 2.747, 2.75]}}}, "run_times": ["PBEsol relaxation, in our DFT code (108 atoms): 15 s on 32 vCPUs (AMD EPYC).", "PBEsol relaxation and search for lower states of the perfect supercell, in our DFT code (108 atoms): 41 s on 16 vCPUs (AMD EPYC).", "PBEsol relaxation and search for lower states, in our DFT code (108 atoms): 233 s on 32 vCPUs (Intel Xeon).", "PBEsol relaxations and searches for lower states under strain of the perfect supercell, in our DFT code, 3 runs (108 atoms): 75 to 304 s each on 16 vCPUs (AMD EPYC).", "PBEsol relaxations and searches for lower states under strain, in our DFT code, 3 runs (108 atoms): 222 to 1,259 s each on 32 vCPUs (AMD EPYC).", "r²SCAN relaxation and search for lower states of the perfect supercell, in our DFT code (108 atoms): 106 s on 16 vCPUs (AMD EPYC).", "r²SCAN relaxation and search for lower states, in our DFT code (108 atoms): 210 s on 32 vCPUs (AMD EPYC).", "RPBE relaxation and search for lower states of the perfect supercell, in our DFT code (108 atoms): 39 s on 16 vCPUs (AMD EPYC).", "RPBE relaxation and search for lower states, in our DFT code (108 atoms): 144 s on 32 vCPUs (AMD EPYC)."]}